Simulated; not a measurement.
{"formula": "AgZn2F5", "space_group": "Cmcm", "property": "band gap under pressure", "method": {"name": "r²SCAN, from cells of slightly less and more volume with the shape and atoms relaxed, at 0 K", "program": "dft", "known_error": "In our tests of r²SCAN on nine mostly stiff crystals without moments, the gap's dE/d ln V was on average 1.0 eV from the measured one and its dE/dP 7 meV per GPa, though a soft crystal's error per GPa can be many times that."}, "notes": ["The remaining notes are on the crystal's structure and ground state.", "r²SCAN puts Cu's and Ag's filled d levels too high, so such a compound's gap is typically 1 to 2 eV too narrow, and can close."], "caution": "Some of these results are doubtful; see the notes after them.", "values": {"gap_slope_with_pressure_meV_per_GPa": null, "gap_slope_with_log_volume_eV": null, "least_direct_gap_slope_with_log_volume_eV": null, "hydrostatic_bulk_modulus_GPa": 66.7}, "structure": {"cell": {"a": 3.978, "b": 10.273, "c": 10.075}, "sites": [["Ag", "4c", 0, 0.0649, 0.25], ["Zn", "8f", 0, 0.3576, 0.061], ["F", "4c", 0, 0.3036, 0.25], ["F", "8f", 0, 0.1742, 0.5335], ["F", "8f", 0, 0.4533, 0.6162]], "relaxed_in": "r²SCAN", "starting_structure": "a calculated one from the Alexandria database"}, "ground_state": {"method": "r²SCAN", "program": "dft", "energy_above_hull_meV_per_atom": 34, "band_gap_eV": 1.88, "magnetic_order": "none"}, "notes_on_the_results": {"notes": ["With 2% less and more volume (steps of 0.02 in ln V), and the shape and atoms relaxed, the pressure changes by +1.34 and −1.33 GPa, which is a bulk modulus of 66.7 GPa. Each 1% of volume changes a by −0.03%, b by 0.78% and c by 0.25%.", "The r²SCAN gap changes by −9 meV when squeezed and by +19 meV when stretched. Those make no single slope. The squeezed side alone gives a dE/d ln V of 0.46 eV and the stretched side 0.94, and neither counts as a result.", "The least direct gap changes by −9 meV when squeezed and by +19 meV when stretched. Those make no single slope. The squeezed side alone gives a dE/d ln V of 0.46 eV and the stretched side 0.94, and neither counts as a result."]}, "run_times": {"this_property": ["r²SCAN relaxation in a fixed cell, 6 runs (16 atoms, 180 k-points): from 10 s (2 steps) to 16 s (5 steps) on 16 vCPUs (AMD EPYC), summing to 79 s.", "r²SCAN single point with band energies, 3 runs (16 atoms, 48 k-points): from 15 s (bands at 32 k-points) to 17 s (bands at 31 k-points) on 4 vCPUs (AMD EPYC), summing to 47 s.", "Together these used 24 vCPU-minutes."]}}